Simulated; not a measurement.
{"formula": "Fe2GeO4", "space_group": "I4_1/a", "property": "each d shell's own U and V, and the gap and moments with them", "method": {"name": "linear response for U and V in r²SCAN, starting from the crystal as relaxed in r²SCAN+U (U = 2.5 eV on Fe)", "program": "dft", "settings": {"element": "Fe"}, "run_in": "r²SCAN+U+V", "as_run": ["The DFT code calculated U and V by linear response in r²SCAN, from small finite shifts of the levels, in the ground state's magnetic order and with no atom moved, and repeated that until they were self-consistent."], "by_quantity": ["band gap, spin moment of Fe: r²SCAN with its own U and V"], "in_general": "U, the repulsion within a d shell, and V, that with the ligands' p shells, come from their occupations' response to shifted levels, self-consistently in r²SCAN, on the ground state's structure and magnetic order. A U belongs to its functional and orbitals, here the 2+ ions'. Gaps missed measured ones by 0.4 eV on average in chlorides, bromides and chalcogenides, and 1 in oxides. MnF₂'s is over 3 eV too narrow. The DFT code calculates the states, their responses and each U and V. Our own scripts take means, gaps and orbitals' shares from its outputs, and the middle of any V that it gives only as a range.", "caveats": ["U and V are calculated, but the orbitals on which they act were chosen here partly for giving gaps nearer to some measured ones, perhaps including this crystal's."]}, "notes": ["The DFT code calculated U and V by linear response in r²SCAN, from small finite shifts of the levels, in the ground state's magnetic order and with no atom moved, and repeated that until they were self-consistent."], "values": {"mean_U_by_linear_response_in_r²SCAN_in_eV": 6.52, "mean_V_to_the_ligands_by_linear_response_in_r²SCAN_in_eV": 0.8, "band_gap_by_r²SCAN+U+V_in_eV": 3.03, "band_gap_by_r²SCAN+U_with_its_own_U_and_no_V_in_eV": 3.04, "largest_moment_of_an_atom_by_r²SCAN+U+V_in_μB": 3.51}, "structure": {"origin_choice": 2, "cell": {"a": 5.953, "c": 8.469}, "sites": [["Fe", "8c", 0, 0, 0], ["Ge", "4b", 0, 0.25, 0.625], ["O", "16f", 0.0054, 0.0062, 0.7463]], "relaxed_in": "r²SCAN+U (U = 2.5 eV on Fe)", "starting_structure": "a measured one from the Crystallography Open Database"}, "notes_on_the_results": {"notes": ["U: Fe 6.52 eV. V: Fe–O 0.89 to 0.93 eV at 2.10 Å and 0.71 to 0.78 eV at 2.16 Å, with 0.79 to 0.91 eV at lengths between.", "Raising the d levels of one Fe atom drives electrons out of its shell at 0.0428 per eV with the potential held, and at 0.0339 once the other electrons have responded. U is roughly the difference of those two rates' reciprocals.", "Occupations of the natural d orbitals, out of 1: Fe, 6.16 electrons, majority 1.00 × 5 and minority 0.98, 0.08 × 2, 0.02 × 2.", "Band gap: U and V give 3.03 eV, the same U alone gives 3.04 eV, and plain r²SCAN gives 0.46 eV.", "Moments within atomic spheres, with U and V, with the same U alone and with neither, in turn: Fe 3.51, 3.53 and 3.44 μB.", "Within 0.3 eV of the k-mesh's band edges, the valence band is 61% O p and 38% Fe d, and the conduction band 5% O p, 4% Fe d and 91% other orbitals. Here d is counted on the 2+ ions' orbitals, and the other orbitals are all the rest, such as s bands and the other cations' empty shells. So large a U sinks the filled d levels too far: the top came out mostly O p even in oxides whose real top is a 3d shell's, such as LiCoO₂, so this can't show whether the real top is d or p."]}, "run_times": {"this_calculation": ["r²SCAN+U+V self-consistent Hubbard parameters by finite-difference linear response in the cell and a supercell, with ground states and bands (224 atoms, 1 k-point, spin-polarised): 2.2 h on 60 vCPUs (AMD EPYC)."]}}